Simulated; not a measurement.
{"formula": "Ca3Pd2Au", "space_group": "Cmmm", "property": "electric field gradients and quadrupole couplings", "method": {"name": "r²SCAN", "program": "dft", "known_error": "In our tests on 74 crystals, 83 quadrupole couplings of various elements lay typically 10% from the measured ones, and within 25% four times in five, though small ones can be far off."}, "notes": ["Spin–orbit coupling is left out, which can move the gradients at and beside Au. In our tests it moved some heavy elements' by next to nothing, and Bi's in Bi₂Se₃ by over half."], "caution": "Some of these results are doubtful; see the notes after them.", "values": {"sites": null}, "structure": {"cell": {"a": 5.014, "b": 14.973, "c": 3.55}, "sites": [["Ca", "2a", 0, 0, 0], ["Ca", "4i", 0, 0.3299, 0], ["Pd", "4j", 0, 0.1666, 0.5], ["Au", "2c", 0.5, 0, 0.5]], "relaxed_in": "r²SCAN", "starting_structure": "a calculated one from the Alexandria database"}, "ground_state": {"method": "r²SCAN", "program": "dft", "energy_above_hull_meV_per_atom": 23, "magnetic_order": "none"}, "notes_on_the_results": {"notes": ["The gradients are for atoms at rest. Vzz is the tensor's principal value of largest size, in 10²¹ V/m², and η its asymmetry. C_Q is the size of eQVzz/h, for ¹⁹⁷Au, which has spin 3/2 and Q = +547 mb (Stone, IAEA, INDC(NDS)-0833, 2021). A site's number counts its element's sites in the structure's order. None is given as a value, since a gradient at Au didn't settle.", "The gradient at Au didn't settle, since its Vzz of about +0.68 changes by 0.30 on a coarser mesh of k-points.", "Vzz at other sites: Ca1 −0.33 (with η = 0.93, so of unsure sign), Ca2 +0.18, Pd −0.87 (with η = 0.98, so of unsure sign).", "At another element's site that isn't called unsure, a coarser mesh of k-points may change the gradient by up to a quarter, or by 0.04 × 10²¹ V/m² where it is small."]}, "run_times": {"this_property": ["r²SCAN single point with electric field gradients (6 atoms, 2,880 k-points, 800 eV cutoff): 30 s on 16 vCPUs (AMD EPYC).", "r²SCAN single point with electric field gradients (6 atoms, 1,404 k-points, 800 eV cutoff): 64 s on 4 vCPUs (AMD EPYC).", "Together these used 12 vCPU-minutes."]}}